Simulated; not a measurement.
{"formula": "Sr3WO6", "space_group": "P2_1/c", "property": "point defect", "of": {"defect": "Fe on W's site"}, "method": {"name": "r²SCAN supercell at one k-point, searched from several starting structures in PBEsol, corrected for its size, and set against HSE06's band edges", "program": "VASP 6.6.1, with our DFT code for the band edges and the permittivity, and pydefect 0.10.1 for the correction", "known_error": "Twenty-nine levels of Ti to Cu, nearly all in tetrahedral semiconductors, were 0.2 eV from measured ones on average, but both in gaps of over 3.5 eV were 0.8 too high; formation energies were 0.5 eV off for Schottky and Frenkel pairs, nearly all in halides, and a like calculation of neutral oxygen vacancies was 0.8 eV off."}, "notes": ["Charges from −2 to −4 were calculated, in a supercell of 80 atoms whose images lie 11.6 Å apart. There, at one mean-value k-point, away from Γ, VASP relaxed six defect structures with PBEsol, and then, with r²SCAN, the best at each charge that the defect held. A relaxation stops, often at its first step in the second functional, once it is predicted to gain under 4 meV more in the first or 8 meV in the second, and that gain is counted. One that runs out of steps may have up to 50 meV left. The size correction (after Kumagai and Oba) uses a static permittivity of 18 to 25 by axis.", "The band edges are HSE06's, by our DFT code, 4.5 eV apart. Aligned by the mean electrostatic potential, HSE06's valence-band top lies 0.74 eV below r²SCAN's, and its conduction-band bottom 0.38 eV above r²SCAN's, whose gap is 3.41 eV with the supercell's settings. These values leave out spin–orbit coupling, which narrows the ground state's gap by 0.05 eV. Unless it is said below, a deep level stays put while those edges move, so its depth changes by that edge's shift.", "The remaining notes are on the crystal's structure and ground state.", "In a wide-gap oxide of Ti, V, Nb, Ta, Mo or W, the gap in r²SCAN is typically 0 to 15% below the measured edge of absorption, by our tests."], "caution": "Some of these results are doubtful; see the notes after them.", "values": {"stable_charges": null, "transition_levels": null, "formation_energy_with_fermi_level_at_valence_band_top_eV": null, "formation_energy_with_fermi_level_in_mid_gap_eV": null}, "structure": {"cell": {"a": 5.821, "b": 6.07, "c": 10.18, "beta": 124.89}, "sites": [["Sr", "2a", 0, 0, 0], ["Sr", "4e", 0.2314, 0.0519, 0.7454], ["W", "2d", 0.5, 0, 0.5], ["O", "4e", 0.1858, 0.1731, 0.4552], ["O", "4e", 0.2697, 0.7371, 0.4355], ["O", "4e", 0.385, 0.0467, 0.2828]], "relaxed_in": "r²SCAN", "starting_structure": "a calculated one from the Materials Project"}, "ground_state": {"method": "r²SCAN", "program": "our DFT code", "energy_above_hull_meV_per_atom": 6, "magnetic_order": "none"}, "notes_on_the_results": {"notes": ["The defect's levels aren't settled, since at a charge of −2 and −4 the whole cell rearranged. Started from the same rearrangement, the perfect supercell gains nothing that matters in PBEsol, so the rearrangement is the defect's own, and reaches too far for this cell.", "These further numbers aren't settled. States at a charge of −2 and −4 aren't counted, since the whole cell rearranged. If they are counted, then by r²SCAN's own states, at −2 and −4, (−2/−4) lies 0.86 eV below the conduction-band bottom. The formation energy in mid-gap is then 2.51 eV, under the conditions of growth that favour the defect most.", "The remaining notes are on the crystal's structure and ground state.", "The crystal lies 6 meV per atom above another structure of this formula, one from the Materials Project in space group P1."]}, "run_times": {"this_property": ["Our DFT code, r²SCAN single point (20 atoms, 36 k-points): 14 s on 4 vCPUs (AMD EPYC).", "Our DFT code, HSE06 single point with band energies (20 atoms, 24 k-points, bands at 5 k-points): 94 s on 16 vCPUs (AMD EPYC).", "Our DFT code, r²SCAN single point with band energies (20 atoms, 64 k-points, bands at 4 k-points): 21 s on 4 vCPUs (AMD EPYC).", "Our DFT code, r²SCAN DFPT Γ-point phonons, permittivity and Born charges with their ground state (20 atoms, 36 k-points, further k-points of its own for the field's response): 51 s on 16 vCPUs (AMD EPYC).", "pydefect, finite-size charge corrections, 8 runs: 2 to 3 s each on 4 vCPUs (AMD EPYC), summing to 17 s.", "Its runs, timed or not, include those on the perfect crystal, and any on an element, but not those behind its hull of competing phases."]}}